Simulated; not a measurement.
{"formula": "CaTi3O7", "space_group": "Pnma", "property": "infrared spectrum", "method": {"name": "r²SCAN, from the harmonic vibrations at Γ and the Born charges", "program": "dft", "known_error": "In our tests of r²SCAN on 200 measured infrared and Raman lines of 41 crystals, half of the frequencies were within 1.6% and nine in ten within 7%, soft ones worst, but no intensity was compared with a measurement."}, "notes": ["By symmetry, the optical modes are 18Ag + 15B1g + 18B2g + 15B3g, seen in Raman spectra alone; 17B1u + 14B2u + 17B3u, seen in infrared spectra alone; and 15Au, seen in neither.", "Only a few kinds of bond are examined in naming a mode's motion, so it may also stretch others.", "The lines are at their harmonic, transverse frequencies. Stability away from Γ wasn't calculated. Intensities are areas, averaged over directions and for a mole of the formula as it's written. A relative one has the largest as 100, and is null where symmetry forbids the line. Brackets give the direction of the field that is absorbed. Only the main shares of the kinetic energy are given.", "The remaining notes are on the crystal's structure and ground state.", "In a wide-gap oxide of Ti, V, Nb, Ta, Mo or W, the gap in r²SCAN is typically 0 to 15% below the measured edge of absorption, by our tests."], "caution": "Some of these results are doubtful; see the notes after them.", "structure": {"cell": {"a": 10.282, "b": 10.553, "c": 5.375}, "sites": [["Ca", "4c", 0.0783, 0.25, 0.1924], ["Ti", "4c", 0.2939, 0.25, 0.7075], ["Ti", "8d", 0.1859, 0.5211, 0.7163], ["O", "4c", 0.4564, 0.25, 0.6892], ["O", "8d", 0.0314, 0.5667, 0.7351], ["O", "8d", 0.227, 0.1209, 0.4741], ["O", "8d", 0.2326, 0.1206, 0.9516]], "relaxed_in": "r²SCAN", "starting_structure": "a calculated one from the Materials Project"}, "values": {"infrared_active_lines": 48, "strongest_line_cm-1": 514, "its_intensity_km_per_mol": 1622, "total_intensity_km_per_mol": 9963, "highest_polar_longitudinal_frequency_cm-1": 1041, "lines": [{"frequency_cm-1": 69, "symmetry": "B3g", "relative_intensity": null, "raman_active": true, "kinetic_energy": "Ti 55%, O 35%"}, {"frequency_cm-1": 70, "symmetry": "Ag", "relative_intensity": null, "raman_active": true, "kinetic_energy": "Ti 58%, O 35%"}, {"frequency_cm-1": 94, "symmetry": "B3g", "relative_intensity": null, "raman_active": true, "kinetic_energy": "Ti 55%, O 40%"}, {"frequency_cm-1": 100, "symmetry": "Au", "relative_intensity": null, "raman_active": false, "kinetic_energy": "O 63%, Ti 37%"}, {"frequency_cm-1": 100, "symmetry": "B2u (∥ b)", "relative_intensity": 0, "raman_active": false, "kinetic_energy": "O 50%, Ti 50%"}, {"frequency_cm-1": 108, "symmetry": "B2g", "relative_intensity": null, "raman_active": true, "kinetic_energy": "Ti 53%, O 47%"}, {"frequency_cm-1": 111, "symmetry": "Ag", "relative_intensity": null, "raman_active": true, "kinetic_energy": "Ti 45%, O 36%, Ca 19%"}, {"frequency_cm-1": 113, "symmetry": "B1g", "relative_intensity": null, "raman_active": true, "kinetic_energy": "O 61%, Ti 29%"}, {"frequency_cm-1": 118, "symmetry": "B2g", "relative_intensity": null, "raman_active": true, "kinetic_energy": "Ca 49%, O 29%, Ti 22%"}, {"frequency_cm-1": 120, "symmetry": "B1u (∥ c)", "relative_intensity": 1, "raman_active": false, "kinetic_energy": "O 51%, Ti 35%"}, {"frequency_cm-1": 131, "symmetry": "Au", "relative_intensity": null, "raman_active": false, "kinetic_energy": "O 52%, Ca 38%"}, {"frequency_cm-1": 136, "symmetry": "B1g", "relative_intensity": null, "raman_active": true, "kinetic_energy": "O 44%, Ti 39%, Ca 17%"}, {"frequency_cm-1": 143, "symmetry": "B3u (∥ a)", "relative_intensity": 0, "raman_active": false, "kinetic_energy": "O 54%, Ca 41%"}, {"frequency_cm-1": 150, "symmetry": "B2g", "relative_intensity": null, "raman_active": true, "kinetic_energy": "Ti 45%, O 34%, Ca 21%"}, {"frequency_cm-1": 158, "symmetry": "B3u (∥ a)", "relative_intensity": 0, "raman_active": false, "kinetic_energy": "O 45%, Ti 36%, Ca 19%"}, {"frequency_cm-1": 160, "symmetry": "B2u (∥ b)", "relative_intensity": 0, "raman_active": false, "kinetic_energy": "O 96%"}, {"frequency_cm-1": 161, "symmetry": "B1u (∥ c)", "relative_intensity": 1, "raman_active": false, "kinetic_energy": "O 66%, Ti 32%"}, {"frequency_cm-1": 162, "symmetry": "Ag", "relative_intensity": null, "raman_active": true, "kinetic_energy": "Ca 75%, O 20%"}, {"frequency_cm-1": 163, "symmetry": "B3g", "relative_intensity": null, "raman_active": true, "kinetic_energy": "O 60%, Ca 38%"}, {"frequency_cm-1": 171, "symmetry": "B1u (∥ c)", "relative_intensity": 2, "raman_active": false, "kinetic_energy": "Ca 57%, Ti 26%, O 18%"}, {"frequency_cm-1": 173, "symmetry": "B3u (∥ a)", "relative_intensity": 3, "raman_active": false, "kinetic_energy": "O 51%, Ca 41%"}, {"frequency_cm-1": 173, "symmetry": "Au", "relative_intensity": null, "raman_active": false, "kinetic_energy": "O 61%, Ti 35%"}, {"frequency_cm-1": 177, "symmetry": "B2u (∥ b)", "relative_intensity": 0, "raman_active": false, "kinetic_energy": "O 55%, Ca 29%, Ti 16%"}, {"frequency_cm-1": 180, "symmetry": "Ag", "relative_intensity": null, "raman_active": true, "kinetic_energy": "O 77%, Ti 19%"}, {"frequency_cm-1": 189, "symmetry": "B1g", "relative_intensity": null, "raman_active": true, "kinetic_energy": "O 81%"}, {"frequency_cm-1": 191, "symmetry": "B2g", "relative_intensity": null, "raman_active": true, "kinetic_energy": "Ca 54%, Ti 25%, O 21%"}, {"frequency_cm-1": 191, "symmetry": "Ag", "relative_intensity": null, "raman_active": true, "kinetic_energy": "Ca 53%, O 31%, Ti 16%"}, {"frequency_cm-1": 193, "symmetry": "B3u (∥ a)", "relative_intensity": 3, "raman_active": false, "kinetic_energy": "O 45%, Ti 39%, Ca 16%"}, {"frequency_cm-1": 194, "symmetry": "Au", "relative_intensity": null, "raman_active": false, "kinetic_energy": "O 54%, Ti 37%"}, {"frequency_cm-1": 197, "symmetry": "B1u (∥ c)", "relative_intensity": 0, "raman_active": false, "kinetic_energy": "O 64%, Ti 27%"}, {"frequency_cm-1": 202, "symmetry": "B1g", "relative_intensity": null, "raman_active": true, "kinetic_energy": "Ti 54%, O 27%, Ca 20%"}, {"frequency_cm-1": 214, "symmetry": "B2g", "relative_intensity": null, "raman_active": true, "kinetic_energy": "Ca 43%, O 31%, Ti 26%"}, {"frequency_cm-1": 214, "symmetry": "B3g", "relative_intensity": null, "raman_active": true, "kinetic_energy": "O 86%"}, {"frequency_cm-1": 216, "symmetry": "B2u (∥ b)", "relative_intensity": 0, "raman_active": false, "kinetic_energy": "O 76%"}, {"frequency_cm-1": 219, "symmetry": "Au", "relative_intensity": null, "raman_active": false, "kinetic_energy": "O 74%, Ti 25%"}, {"frequency_cm-1": 223, "symmetry": "Ag", "relative_intensity": null, "raman_active": true, "kinetic_energy": "Ti 60%, O 36%"}, {"frequency_cm-1": 225, "symmetry": "B3u (∥ a)", "relative_intensity": 13, "raman_active": false, "kinetic_energy": "Ca 38%, O 31%, Ti 31%"}, {"frequency_cm-1": 227, "symmetry": "B1u (∥ c)", "relative_intensity": 0, "raman_active": false, "kinetic_energy": "Ca 47%, Ti 32%, O 21%"}, {"frequency_cm-1": 236, "symmetry": "B1g", "relative_intensity": null, "raman_active": true, "kinetic_energy": "O 83%"}, {"frequency_cm-1": 239, "symmetry": "B2g", "relative_intensity": null, "raman_active": true, "kinetic_energy": "O 77%, Ti 18%"}, {"frequency_cm-1": 240, "symmetry": "B3g", "relative_intensity": null, "raman_active": true, "kinetic_energy": "O 83%"}, {"frequency_cm-1": 240, "symmetry": "Ag", "relative_intensity": null, "raman_active": true, "kinetic_energy": "O 83%"}, {"frequency_cm-1": 240, "symmetry": "B1u (∥ c)", "relative_intensity": 4, "raman_active": false, "kinetic_energy": "O 62%, Ti 22%, Ca 16%"}, {"frequency_cm-1": 279, "symmetry": "B2g", "relative_intensity": null, "raman_active": true, "kinetic_energy": "O 81%, Ti 18%"}, {"frequency_cm-1": 280, "symmetry": "B3u (∥ a)", "relative_intensity": 0, "raman_active": false, "kinetic_energy": "O 52%, Ti 39%"}, {"frequency_cm-1": 281, "symmetry": "Au", "relative_intensity": null, "raman_active": false, "kinetic_energy": "Ti 75%"}, {"frequency_cm-1": 283, "symmetry": "B3u (∥ a)", "relative_intensity": 1, "raman_active": false, "kinetic_energy": "Ti 53%, O 43%"}, {"frequency_cm-1": 283, "symmetry": "B1g", "relative_intensity": null, "raman_active": true, "kinetic_energy": "Ti 80%"}, {"frequency_cm-1": 286, "symmetry": "Ag", "relative_intensity": null, "raman_active": true, "kinetic_energy": "Ti 72%, O 18%"}, {"frequency_cm-1": 291, "symmetry": "B2g", "relative_intensity": null, "raman_active": true, "kinetic_energy": "Ti 49%, O 41%"}, {"frequency_cm-1": 301, "symmetry": "B1u (∥ c)", "relative_intensity": 0, "raman_active": false, "kinetic_energy": "Ti 60%, Ca 27%"}, {"frequency_cm-1": 302, "symmetry": "B3u (∥ a)", "relative_intensity": 1, "raman_active": false, "kinetic_energy": "O 64%, Ti 21%"}, {"frequency_cm-1": 305, "symmetry": "B3g", "relative_intensity": null, "raman_active": true, "kinetic_energy": "O 88%"}, {"frequency_cm-1": 307, "symmetry": "B2g", "relative_intensity": null, "raman_active": true, "kinetic_energy": "O 60%, Ti 37%"}, {"frequency_cm-1": 307, "symmetry": "Au", "relative_intensity": null, "raman_active": false, "kinetic_energy": "O 43%, Ti 33%, Ca 23%"}, {"frequency_cm-1": 308, "symmetry": "B1u (∥ c)", "relative_intensity": 0, "raman_active": false, "kinetic_energy": "O 52%, Ti 43%"}, {"frequency_cm-1": 309, "symmetry": "B2u (∥ b)", "relative_intensity": 5, "raman_active": false, "kinetic_energy": "O 73%, Ca 21%"}, {"frequency_cm-1": 314, "symmetry": "B3u (∥ a)", "relative_intensity": 0, "raman_active": false, "kinetic_energy": "O 78%, Ti 21%"}, {"frequency_cm-1": 318, "symmetry": "B2u (∥ b)", "relative_intensity": 2, "raman_active": false, "kinetic_energy": "O 72%, Ca 20%"}, {"frequency_cm-1": 319, "symmetry": "B1g", "relative_intensity": null, "raman_active": true, "kinetic_energy": "O 76%, Ti 15%"}, {"frequency_cm-1": 329, "symmetry": "Ag", "relative_intensity": null, "raman_active": true, "kinetic_energy": "O 45%, Ti 41%"}, {"frequency_cm-1": 329, "symmetry": "B2g", "relative_intensity": null, "raman_active": true, "kinetic_energy": "O 83%"}, {"frequency_cm-1": 331, "symmetry": "B3g", "relative_intensity": null, "raman_active": true, "kinetic_energy": "O 69%, Ca 29%"}, {"frequency_cm-1": 334, "symmetry": "Au", "relative_intensity": null, "raman_active": false, "kinetic_energy": "O 100%"}, {"frequency_cm-1": 338, "symmetry": "B1u (∥ c)", "relative_intensity": 1, "raman_active": false, "kinetic_energy": "O 74%, Ti 23%"}, {"frequency_cm-1": 342, "symmetry": "B1g", "relative_intensity": null, "raman_active": true, "kinetic_energy": "O 61%, Ti 23%, Ca 16%"}, {"frequency_cm-1": 350, "symmetry": "Au", "relative_intensity": null, "raman_active": false, "kinetic_energy": "O 79%, Ti 21%"}, {"frequency_cm-1": 350, "symmetry": "Ag", "relative_intensity": null, "raman_active": true, "kinetic_energy": "Ti 61%, O 36%"}, {"frequency_cm-1": 351, "symmetry": "B1g", "relative_intensity": null, "raman_active": true, "kinetic_energy": "O 76%, Ti 22%"}, {"frequency_cm-1": 354, "symmetry": "Au", "relative_intensity": null, "raman_active": false, "kinetic_energy": "O 81%"}, {"frequency_cm-1": 357, "symmetry": "B1u (∥ c)", "relative_intensity": 15, "raman_active": false, "kinetic_energy": "O 53%, Ti 46%", "motion": "stretches Ti–O"}, {"frequency_cm-1": 358, "symmetry": "B1g", "relative_intensity": null, "raman_active": true, "kinetic_energy": "O 87%"}, {"frequency_cm-1": 372, "symmetry": "Ag", "relative_intensity": null, "raman_active": true, "kinetic_energy": "O 97%"}, {"frequency_cm-1": 376, "symmetry": "B3g", "relative_intensity": null, "raman_active": true, "kinetic_energy": "Ti 55%, O 44%"}, {"frequency_cm-1": 379, "symmetry": "B2u (∥ b)", "relative_intensity": 93, "raman_active": false, "kinetic_energy": "O 49%, Ti 49%"}, {"frequency_cm-1": 388, "symmetry": "Au", "relative_intensity": null, "raman_active": false, "kinetic_energy": "Ti 61%, O 34%"}, {"frequency_cm-1": 390, "symmetry": "B3g", "relative_intensity": null, "raman_active": true, "kinetic_energy": "O 98%"}, {"frequency_cm-1": 391, "symmetry": "B2u (∥ b)", "relative_intensity": 5, "raman_active": false, "kinetic_energy": "O 95%"}, {"frequency_cm-1": 410, "symmetry": "B1g", "relative_intensity": null, "raman_active": true, "kinetic_energy": "O 54%, Ti 41%"}, {"frequency_cm-1": 412, "symmetry": "B2g", "relative_intensity": null, "raman_active": true, "kinetic_energy": "O 89%"}, {"frequency_cm-1": 413, "symmetry": "B3u (∥ a)", "relative_intensity": 0, "raman_active": false, "kinetic_energy": "O 88%"}, {"frequency_cm-1": 419, "symmetry": "Ag", "relative_intensity": null, "raman_active": true, "kinetic_energy": "O 75%, Ti 25%"}, {"frequency_cm-1": 420, "symmetry": "B1u (∥ c)", "relative_intensity": 99, "raman_active": false, "kinetic_energy": "O 74%, Ti 26%"}, {"frequency_cm-1": 426, "symmetry": "Ag", "relative_intensity": null, "raman_active": true, "kinetic_energy": "O 81%, Ti 19%"}, {"frequency_cm-1": 428, "symmetry": "B2u (∥ b)", "relative_intensity": 1, "raman_active": false, "kinetic_energy": "Ti 75%, O 25%"}, {"frequency_cm-1": 436, "symmetry": "B3g", "relative_intensity": null, "raman_active": true, "kinetic_energy": "Ti 66%, O 33%"}, {"frequency_cm-1": 438, "symmetry": "B1u (∥ c)", "relative_intensity": 0, "raman_active": false, "kinetic_energy": "O 87%"}, {"frequency_cm-1": 451, "symmetry": "B2u (∥ b)", "relative_intensity": 48, "raman_active": false, "kinetic_energy": "O 77%, Ti 23%"}, {"frequency_cm-1": 451, "symmetry": "B3g", "relative_intensity": null, "raman_active": true, "kinetic_energy": "O 73%, Ti 24%", "motion": "stretches Ti–O"}, {"frequency_cm-1": 475, "symmetry": "Au", "relative_intensity": null, "raman_active": false, "kinetic_energy": "O 87%", "motion": "stretches Ti–O"}, {"frequency_cm-1": 476, "symmetry": "B1g", "relative_intensity": null, "raman_active": true, "kinetic_energy": "O 87%", "motion": "stretches Ti–O"}, {"frequency_cm-1": 489, "symmetry": "B2g", "relative_intensity": null, "raman_active": true, "kinetic_energy": "O 69%, Ti 31%"}, {"frequency_cm-1": 492, "symmetry": "B3u (∥ a)", "relative_intensity": 2, "raman_active": false, "kinetic_energy": "Ti 67%, O 33%"}, {"frequency_cm-1": 501, "symmetry": "B3u (∥ a)", "relative_intensity": 20, "raman_active": false, "kinetic_energy": "O 65%, Ti 34%"}, {"frequency_cm-1": 502, "symmetry": "B3g", "relative_intensity": null, "raman_active": true, "kinetic_energy": "Ti 66%, O 33%"}, {"frequency_cm-1": 503, "symmetry": "B2g", "relative_intensity": null, "raman_active": true, "kinetic_energy": "Ti 65%, O 34%"}, {"frequency_cm-1": 504, "symmetry": "B2u (∥ b)", "relative_intensity": 35, "raman_active": false, "kinetic_energy": "Ti 67%, O 32%"}, {"frequency_cm-1": 514, "symmetry": "B1u (∥ c)", "relative_intensity": 100, "raman_active": false, "kinetic_energy": "O 89%", "motion": "stretches Ti–O"}, {"frequency_cm-1": 515, "symmetry": "Ag", "relative_intensity": null, "raman_active": true, "kinetic_energy": "O 89%", "motion": "stretches Ti–O"}, {"frequency_cm-1": 522, "symmetry": "Au", "relative_intensity": null, "raman_active": false, "kinetic_energy": "O 95%"}, {"frequency_cm-1": 535, "symmetry": "B1g", "relative_intensity": null, "raman_active": true, "kinetic_energy": "O 93%"}, {"frequency_cm-1": 548, "symmetry": "B2u (∥ b)", "relative_intensity": 0, "raman_active": false, "kinetic_energy": "O 93%", "motion": "stretches Ti–O"}, {"frequency_cm-1": 548, "symmetry": "B3g", "relative_intensity": null, "raman_active": true, "kinetic_energy": "O 93%", "motion": "stretches Ti–O"}, {"frequency_cm-1": 563, "symmetry": "Ag", "relative_intensity": null, "raman_active": true, "kinetic_energy": "O 97%"}, {"frequency_cm-1": 565, "symmetry": "B1u (∥ c)", "relative_intensity": 0, "raman_active": false, "kinetic_energy": "O 98%"}, {"frequency_cm-1": 597, "symmetry": "B3u (∥ a)", "relative_intensity": 0, "raman_active": false, "kinetic_energy": "O 93%", "motion": "stretches Ti–O"}, {"frequency_cm-1": 598, "symmetry": "B2g", "relative_intensity": null, "raman_active": true, "kinetic_energy": "O 93%", "motion": "stretches Ti–O"}, {"frequency_cm-1": 634, "symmetry": "B2g", "relative_intensity": null, "raman_active": true, "kinetic_energy": "O 78%, Ti 20%"}, {"frequency_cm-1": 650, "symmetry": "B3u (∥ a)", "relative_intensity": 0, "raman_active": false, "kinetic_energy": "O 84%, Ti 16%"}, {"frequency_cm-1": 664, "symmetry": "Au", "relative_intensity": null, "raman_active": false, "kinetic_energy": "O 88%", "motion": "stretches Ti–O"}, {"frequency_cm-1": 673, "symmetry": "B2u (∥ b)", "relative_intensity": 11, "raman_active": false, "kinetic_energy": "O 93%", "motion": "stretches Ti–O"}, {"frequency_cm-1": 682, "symmetry": "B3g", "relative_intensity": null, "raman_active": true, "kinetic_energy": "O 92%", "motion": "stretches Ti–O"}, {"frequency_cm-1": 703, "symmetry": "B2g", "relative_intensity": null, "raman_active": true, "kinetic_energy": "O 87%", "motion": "stretches Ti–O"}, {"frequency_cm-1": 714, "symmetry": "B1u (∥ c)", "relative_intensity": 0, "raman_active": false, "kinetic_energy": "O 91%", "motion": "stretches Ti–O"}, {"frequency_cm-1": 727, "symmetry": "Ag", "relative_intensity": null, "raman_active": true, "kinetic_energy": "O 94%", "motion": "stretches Ti–O"}, {"frequency_cm-1": 728, "symmetry": "B1g", "relative_intensity": null, "raman_active": true, "kinetic_energy": "O 82%, Ti 16%", "motion": "stretches Ti–O"}, {"frequency_cm-1": 732, "symmetry": "B3u (∥ a)", "relative_intensity": 5, "raman_active": false, "kinetic_energy": "O 84%, Ti 16%", "motion": "stretches Ti–O"}, {"frequency_cm-1": 894, "symmetry": "Ag", "relative_intensity": null, "raman_active": true, "kinetic_energy": "O 77%, Ti 23%", "motion": "stretches Ti–O"}, {"frequency_cm-1": 905, "symmetry": "B3u (∥ a)", "relative_intensity": 26, "raman_active": false, "kinetic_energy": "O 76%, Ti 24%", "motion": "stretches Ti–O"}, {"frequency_cm-1": 916, "symmetry": "B1u (∥ c)", "relative_intensity": 1, "raman_active": false, "kinetic_energy": "O 76%, Ti 24%", "motion": "stretches Ti–O"}, {"frequency_cm-1": 919, "symmetry": "B2u (∥ b)", "relative_intensity": 18, "raman_active": false, "kinetic_energy": "O 77%, Ti 23%", "motion": "stretches Ti–O"}, {"frequency_cm-1": 929, "symmetry": "B2g", "relative_intensity": null, "raman_active": true, "kinetic_energy": "O 76%, Ti 24%", "motion": "stretches Ti–O"}, {"frequency_cm-1": 948, "symmetry": "B3u (∥ a)", "relative_intensity": 91, "raman_active": false, "kinetic_energy": "O 76%, Ti 24%", "motion": "stretches Ti–O"}, {"frequency_cm-1": 950, "symmetry": "B3g", "relative_intensity": null, "raman_active": true, "kinetic_energy": "O 73%, Ti 27%", "motion": "stretches Ti–O"}, {"frequency_cm-1": 953, "symmetry": "B1g", "relative_intensity": null, "raman_active": true, "kinetic_energy": "O 75%, Ti 25%", "motion": "stretches Ti–O"}, {"frequency_cm-1": 971, "symmetry": "Ag", "relative_intensity": null, "raman_active": true, "kinetic_energy": "O 73%, Ti 27%", "motion": "stretches Ti–O"}, {"frequency_cm-1": 974, "symmetry": "Au", "relative_intensity": null, "raman_active": false, "kinetic_energy": "O 76%, Ti 24%", "motion": "stretches Ti–O"}, {"frequency_cm-1": 994, "symmetry": "B2g", "relative_intensity": null, "raman_active": true, "kinetic_energy": "O 71%, Ti 29%", "motion": "stretches Ti–O"}, {"frequency_cm-1": 1033, "symmetry": "B1u (∥ c)", "relative_intensity": 0, "raman_active": false, "kinetic_energy": "O 74%, Ti 25%", "motion": "stretches Ti–O"}]}, "ground_state": {"method": "r²SCAN", "program": "dft", "energy_above_hull_meV_per_atom": 92, "magnetic_order": "none"}, "notes_on_the_results": {"notes": ["The second strongest line, at 420 cm⁻¹, is 99% as strong as the strongest, so a small error could make them change places.", "The Born charges, as means over directions and each element's atoms, are 2.66 for Ca, 3.88 for Ti and −2.04 for O. A line's dipole needn't follow from the mean Born charges, since their principal values run from 3.08 to 5.15 for Ti and from −3.45 to −0.86 for O."]}, "run_times": {"this_property": ["r²SCAN DFPT Γ-point phonons, permittivity and Born charges with their ground state (44 atoms, 24 k-points, further k-points of its own for the field's response): 9 s on one H100 GPU."]}}